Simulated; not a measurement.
{"step": "Ta(CH3)3Cl2* + Al* → Ta(CH3)3Cl* + AlCl*", "face": "Al₃Ta(110)", "about": "Part of a network of reactions for the thermal atomic layer deposition of Al3Ta on itself. The slab was cut from the crystal at rev-vdW-DF2's lattice (a = 3.846, c = 8.550 Å), and is 8.1 Å thick, with its lowest 57% of atoms held and Al outermost. In rev-vdW-DF2 it had the lowest surface energy of 23 endings of 9 low-index faces that aren't polar, each in its smallest cell, at chemical potentials midway between those of the film's equilibria with its two neighbouring solids. In rev-vdW-DF2's tests of this slab with Cl, CO and an adatom, a finer k-mesh than the energies' moved an energy of adsorption by up to 0.01 eV (0.7%), a wider cell (where the site was the same) by 0.01 eV (0.6%), and more held layers by 0.04 eV (2.3%), where the percentages are of those energies' mean size.", "method": "Plane-wave PAW DFT in our DFT code. rev-vdW-DF2 made the structures and vibrations, from starts that learned potentials proposed, and r²SCAN+rVV10, optB88-vdW and RPBE are single points on those structures. optB88-vdW is close kin to rev-vdW-DF2, so their agreement shows little, and RPBE has no dispersion, so it binds large fragments too weakly. A star marks what is adsorbed. Each fragment is alone in its cell on a clean face, where a film that grows is crowded and rough. Energies are electronic, with no zero-point energy unless they say so. The slab is Al66Ta18, with its lowest 48 atoms held, in a cell of 1.40 nm² by 27.5 Å, with a dipole correction. Its k-mesh is 2×2 shifted for structures and 3×3 for energies, which are extrapolated from a Gaussian smearing of 0.2 eV. Each energy had a search for lower electronic states. rev-vdW-DF2's also tested for a magnet, and the other methods have spin only where it found one. Wavenumbers are with the slab held still, so by the reduced mass the stretch of a bond to one of its atoms is too low, by up to about half where that atom is much the lighter. Reactants and products are each at their lowest found, and apart, from runs that aren't among those timed here. For a metal complex that any cycle doses, a whole silane, H2, O2, O3 and N2O, that is only among the forms in which it lands from the gas. Atoms count as bonded within 1.22 times the sum of their covalent radii plus 0.1 Å, and hollows of different stacking aren't told apart.", "search": "The learned potential PET-MAD began 18 scans and 40 guesses with the bonds half made, and refined the lowest, which it also tried at 24 other places. Another learned potential climbed from 32 copies of the lowest tops. DFT tried 3 of the lowest paths, and a lower one may exist. Moves between sites and conformers are taken to be faster than the step. One calculator jumped between all these structures, which is the likely cause of any warning on its trajectory's energy.", "known_errors": ["Against 15 barriers of small molecules on Ru, Rh, Ir and NiAl, derived from measurements (three are those of functionals that match molecular beams, one of them RPBE), the mean absolute error was 0.41 eV (46% of the mean size) in rev-vdW-DF2, 0.50 (55%) in r²SCAN+rVV10, 0.35 (39%) in optB88-vdW and 0.16 (18%) in RPBE. On average rev-vdW-DF2 put the 7 from the gas 0.56 eV (77%) too low, the 5 splittings on the surface 0.29 eV (31%) too low and the 3 recombinations 0.28 eV (22%) too high. In rev-vdW-DF2, 29 differences between them of over 0.2 eV (0.87 on average) were 58% off, and 86% had the right sign. So rev-vdW-DF2 missed our pass mark (0.2 eV and 25%, with differences under 50% off and 85% right in sign). RPBE met it. Trends between faces are barely tested. No measured case had a halogen, a precursor or a large ligand, or was on Mo or a silicide.", "In all 26 whole reactions that were checked against tabulated enthalpies (of metal halides, carbonyls and RuO₄), all four methods put the way from the gaseous precursor to the film too far uphill, by a mean 1.6 to 1.9 eV a molecule (47% to 57% of the mean size). Their spread doesn't show this error, and how it's shared among the steps is unknown.", "A random 162 steps were searched again on PET-MAD alone, about three times as hard and from another seed. In rev-vdW-DF2 its top was over 0.1 eV lower (about 14% of a typical barrier) in 24, and that much higher in 11. Only 10 of the lower ones were converged saddles that lead to the products, and those were at most 0.5 eV lower.", "As a test of the program alone, VASP made r²SCAN+rVV10 single points on the same structures for 1099 steps of smaller fragments without spin. Its barriers differed from our DFT code's by a mean 0.004 eV (0.6% of their mean size), and by at most 0.03."], "outcome": "On the lowest proposed path DFT couldn't converge this step's saddle, so the barrier is only an estimate, which may be too high or too low. The top is no stationary point: DFT relaxed it with its reacting coordinates held where PET-MAD's path was highest, and with springs on any other bond within the adsorbate that was about to part. ", "reaction_energy_eV": {"rev-vdW-DF2": -1.54, "r²SCAN+rVV10": -1.62, "optB88-vdW": -1.38, "RPBE": -0.78, "range": "0.84 eV, 63% of their mean size (0.24 eV without RPBE)", "signs": "agree"}, "in_rev-vdW-DF2": {"apart": {"Ta(CH3)3Cl2*": "Cl to 1 Al", "Al*": "Al to 5 Al", "AlCl*": "Al to 4 Al and 1 Ta", "Ta(CH3)3Cl*": "Ta to 4 Al and 1 Ta; C to 1 Al (×3); Cl to 1 Al"}, "at_the_top": {"bonds_to_the_slab_Å": {"Ta1–Al(s)": [3.08], "Cl14–Al(s)": [2.33], "Al16–Al(s)": [2.67, 2.85, 2.86, 2.86, 2.87]}, "own_bonds_Å": {"Ta1–C2": 2.17, "Ta1–C6": 2.15, "Ta1–C10": 2.15, "Ta1–Cl14": 2.65, "Ta1–Cl15": 2.33}, "bader_charge_e": -0.62, "bader_charges_e": {"Ta1": 2.02, "C2": -0.45, "C6": -0.43, "C10": -0.43, "Cl14": -0.79, "Cl15": -0.61, "Al16": 0.03}, "work_function_eV": {"clean": 4.01, "with_it": 4.15}, "largest_move_of_a_slab_atom_Å": 0.24}}, "notes": ["Ta(CH3)3Cl2* is taken as it lands from the gas, with no full bond from its Ta to the slab. A form with one may be much lower, and may be the one in which it lands on another face."], "run_times": ["a search for a fragment's poses with the learned potential PET-MAD (99 atoms): 643 s on 16 vCPUs (AMD EPYC).", "a search for a step's saddles with the learned potential PET-MAD (100 atoms): 2,494 s on 16 vCPUs (AMD EPYC).", "rev-vdW-DF2 search for a saddle and its ends in our DFT code, with the learned potential PET-MAD choosing the steps (100 atoms): 7,893 s on 16 vCPUs (AMD EPYC).", "rev-vdW-DF2 relaxation of a slab in our DFT code (84 atoms): 35 s on 16 vCPUs (AMD EPYC).", "rev-vdW-DF2 single point on a slab in our DFT code, with a search for lower electronic states, 3 runs (84 to 100 atoms): 17 to 508 s each on 16 vCPUs (AMD EPYC, Intel Xeon).", "r²SCAN+rVV10 single point on a slab in our DFT code, with a search for lower electronic states, 2 runs (84 to 100 atoms): 101 to 352 s each on 16 vCPUs (AMD EPYC, Intel Xeon).", "optB88-vdW single point on a slab in our DFT code, with a search for lower electronic states, 2 runs (84 to 100 atoms): 38 to 64 s each on 16 vCPUs (AMD EPYC).", "RPBE single point on a slab in our DFT code, with a search for lower electronic states, 2 runs (84 to 100 atoms): 43 to 60 s each on 16 vCPUs (AMD EPYC, Intel Xeon).", "searches for saddles and their ends with a learned potential, and not DFT (100 atoms): 25 s on one shared H100.", "rev-vdW-DF2 force constants of an adsorbate by finite differences in our DFT code, 3 runs (100 atoms): 537 to 1,540 s each on 16 vCPUs (AMD EPYC, Intel Xeon)."]}